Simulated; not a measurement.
{"formula": "Ho2HgO4", "space_group": "C2/m", "property": "band gap", "method": {"name": "HSE06, without phonons or spin–orbit coupling, but for the values that name the coupling", "program": "our DFT code", "known_error": "In our tests on six semiconductors with 4f electrons in the core, HSE06's gap was narrower than the measured one, mostly an edge of absorption, by 0.35 eV on average and by up to 0.6."}, "notes": ["HSE06's band edges were sought on its k-mesh, at points where the ground state's bands lie at or near their edges, and where its own levels pointed to a narrower gap. So a place that symmetry doesn't fix is usually taken from those bands, and is only rough.", "Real 4f levels can lie within the gap, and absorb light below it.", "Coordinates of k are in the reciprocal axes of the conventional cell.", "The remaining notes are on the crystal's structure and ground state.", "Ho is calculated as trivalent, with its 4f electrons held in the core, so their moment and levels are left out. Its PAW file is pslibrary's, regenerated with an added f projector that was set by agreement with VASP.", "The ground state's values with spin–orbit coupling are our DFT code's without it, plus the changes that VASP finds in r²SCAN, since our DFT code can't add it with our PAW files that hold 4f electrons in the core."], "caution": "Some of these results are doubtful; see the notes after them.", "structure": {"cell": {"a": 13.477, "b": 3.58, "c": 10.008, "beta": 122.64}, "sites": [["Ho", "4i", 0.1188, 0, 0.4617], ["Ho", "4i", 0.3401, 0, 0.1993], ["Hg", "4i", 0.3869, 0, 0.8387], ["O", "4i", 0.0825, 0, 0.6526], ["O", "4i", 0.2669, 0, 0.3872], ["O", "4i", 0.298, 0, 0.946], ["O", "4i", 0.4653, 0, 0.7181]], "relaxed_in": "r²SCAN", "starting_structure": "a measured one from the Crystallography Open Database"}, "values": {"band_gap_eV": 3.66, "gap_type": "indirect", "valence_top_at": "near k = (1, 0.33, 0)", "conduction_bottom_at": "Γ", "least_direct_gap_eV": 3.76, "least_direct_gap_at": "Γ", "band_gap_with_spin_orbit_eV": 3.66, "least_direct_gap_with_spin_orbit_eV": 3.77}, "ground_state": {"method": "r²SCAN", "program": "our DFT code", "energy_above_hull_meV_per_atom": 0, "band_gap_eV": 2.71, "band_gap_with_spin_orbit_eV": 2.71, "magnetic_order_without_4f_moments": "none"}, "notes_on_the_results": {"notes": ["Spin–orbit coupling doesn't change the gap in VASP's r²SCAN on this structure, and so is taken not to change HSE06's. That is only an estimate. The least direct gap with it is estimated in the same way. The coupling can't be added in our DFT code, since our PAW files with 4f electrons in the core are only scalar-relativistic."]}, "run_times": {"this_property": ["Our DFT code, HSE06 single point with band energies (14 atoms, 54 k-points, bands at 6 k-points): 2.2 min on 16 vCPUs (AMD EPYC)."]}}